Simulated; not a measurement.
{"formula": "Sr3Co2TaO9", "space_group": "C2", "property": "altermagnetism and spin splitting", "method": {"name": "r²SCAN+U (U = 2.3 eV on Co)", "program": "dft", "known_error": "Its classing of a given order agreed with a second analysis for all 137 antiferromagnets in our tests, so it is as sure as the calculated order and structure."}, "notes": ["These values belong to the calculated collinear order, which may well not be the real one, and another order would have others.", "In the calculated order, spins are opposed in all of the Co–Co pairs at 3.88 Å and in none at 3.90 Å. The real crystal's pattern can be another.", "The values leave out spin–orbit coupling.", "The remaining notes are on the crystal's structure and ground state.", "In our tests on oxides, the gap in r²SCAN with a U missed measured ones by 0.5 eV on average, and was about as often too wide as too narrow.", "r²SCAN+U can choose the wrong magnetic order, or give one to a crystal that really has none.", "With a U, an order of the d orbitals can distort a crystal far more than it really does."], "structure": {"cell": {"a": 9.61, "b": 5.558, "c": 6.805, "beta": 90.55}, "sites": [["Sr", "2a", 0, 0, 0], ["Sr", "4c", 0.1655, 0.5024, 0.3239], ["Co", "4c", 0.1665, 0.5038, 0.8384], ["Ta", "2b", 0, 0.0072, 0.5], ["O", "2a", 0, 0.4853, 0], ["O", "4c", 0.082, 0.7702, 0.6728], ["O", "4c", 0.0845, 0.2717, 0.6658], ["O", "4c", 0.1673, 0.0115, 0.3359], ["O", "4c", 0.2496, 0.2043, 0.9936]], "relaxed_in": "r²SCAN+U (U = 2.3 eV on Co)", "starting_structure": "a calculated one from the Alexandria database"}, "values": {"is_altermagnet": false, "largest_spin_moment_within_a_sphere_μB": 2.64, "best_other_order_less_best_altermagnet_meV_per_magnetic_atom": -162}, "ground_state": {"method": "r²SCAN+U", "program": "dft", "energy_above_hull_meV_per_atom": 34, "magnetic_order": "antiferromagnetic"}, "notes_on_the_results": {"notes": ["It isn't an altermagnet, since a translation takes one spin's atoms to the other's, which makes the two spins' bands the same at every k-point. Of the orders that were searched, the best altermagnet lies 162 meV per Co higher. That compares the best order of each sort on the structure and k-points of the search's rougher runs, and so leaves out what each gains by relaxing.", "The remaining notes are on the crystal's structure and ground state.", "The crystal's relaxation began in space group P-3m1 with 15 atoms in the primitive cell, and didn't keep that symmetry."]}}